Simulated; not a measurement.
{"formula": "Sr2PtScO6", "space_group": "Fm-3m", "property": "optical response and colour of a metal", "method": {"name": "r²SCAN", "program": "dft", "known_error": "In our tests on 21 metals, its reflectance near 633 nm missed the measured one by 4 percentage points in the median, but by 19 to 28 in copper, TiN and AuAl₂, and in an earlier test by 38 in VN."}, "notes": ["The spectrum is that of independent particles, without local fields or spin–orbit coupling. The free electrons' damping isn't calculated, but taken as 0.1 eV. The transitions between bands are smeared by 0.1 eV, and their lifetimes, which would smooth peaks and dips, are left out.", "A reflectance is a flat surface's at normal incidence, and the colour is that of its mirror reflection in daylight. They and ε are means over polarisations. The film is free-standing and has that mean ε, and the sunlight is AM1.5G. The sphere is far smaller than the wavelength, and a value for a range is a mean over photon energy.", "These are the figures of the magnetic order that is given, and can change much with that order. The plasma energy and colour can be far off if the moments are false.", "The lowest plasmon is taken as the first energy at which ε₁ rises through zero with an ε₂ under 2, or under 5 if that zero is sharp. The strongest peak of energy loss can lie far higher.", "The remaining notes are on the crystal's structure and ground state.", "Without a U, r²SCAN can turn an insulating oxide or halide with moments into a metal.", "The magnetic orders were compared without spin–orbit coupling, which is strong on Pt, and can change which is lowest.", "r²SCAN can give a metal moments that are too large, or that the real one lacks, and can choose the wrong order."], "caution": "The crystal's structure or ground state is in some doubt; see the notes after the results.", "structure": {"cell": {"a": 8.002}, "sites": [["Sr", "8c", 0.25, 0.25, 0.25], ["Pt", "4a", 0, 0, 0], ["Sc", "4b", 0.5, 0.5, 0.5], ["O", "24e", 0.2445, 0, 0]], "relaxed_in": "r²SCAN", "starting_structure": "a calculated one from the Alexandria database"}, "values": {"unscreened_plasma_energy_of_free_electrons_eV": 2.12, "lowest_plasmon_eV": 1.03, "interband_onset_eV": null, "width_of_clear_window_above_plasmon_eV": 2.61, "reflectance_percent": {"450 nm": 13, "550 nm": 12, "633 nm": 12, "650 nm": 12}, "permittivity_at_633_nm": {"ε1": 4.0, "ε2": 0.99}, "interband_ε2": {"0.5 eV": 1.5, "0.75 eV": 0.33, "1 eV": 0.14, "1.25 eV": 0.09, "1.5 eV": 0.23, "2 eV": 0.95, "3 eV": 0.3, "5 eV": 2.8}, "colour_CIELAB": {"L*": 41, "a*": 2, "b*": -3, "C*": 4}, "sunlight_absorbed_by_an_opaque_piece_percent": 81, "daylight_through_a_10_nm_film_percent": 89, "absorption_of_a_small_sphere_in_water_um2_per_um3": {"400 to 700 nm": 2.6, "700 to 1350 nm": 2.7}, "mean_interband_ε2_from_800_to_2500_nm": 0.31}, "ground_state": {"method": "r²SCAN", "program": "dft", "energy_above_hull_meV_per_atom": 9, "magnetic_order": "ferromagnetic", "kind_of_order_is_decided_in_this_method": false}, "notes_on_the_results": {"notes": ["With the transitions between bands, the lowest plasmon lies at 1.03 eV, where the mean ε₁ rises through zero and ε₂, with the free electrons' part, is 0.54.", "Up to 8 eV, the mean ε₂ of the transitions between bands has local peaks of 0.95 at 2.0 eV, 6.2 at 5.7 eV and 8.3 at 6.8 eV. It is already over 1 at 0.3 eV, the lowest energy that is looked at, so no onset is given. But it falls under 1 higher up. Counting only energies below 5 eV, it stays there longest from 0.56 eV, and that stretch ends at 3.64 eV. It stays under 1 from the plasmon up to 3.64 eV, which is a clear window of 2.61 eV.", "Between 0.5 and 5 eV, a small sphere of it in water absorbs with its most prominent peak at 0.80 eV, where its cross-section for each volume is 76 μm² per μm³ and ε is −3.5 + 1.1i. The sphere's plasmon needs ε₁ near −3.5 and a small ε₂.", "The remaining notes are on the crystal's structure and ground state.", "The crystal lies 9 meV per atom above another structure of this formula, one built by analogy with a form of Sr₂ScIrO₆, in space group C2/m.", "The magnetic order is undecided, since the lowest states are too close to rank with confidence.", "Spin–orbit coupling takes the ground state's largest spin moment from 0.33 to 0.06 μB."]}, "run_times": {"this_property": ["r²SCAN single point with independent-particle optics (10 atoms, 9×9×9 k-mesh, 104 bands, k·p interpolation between the k-points, spin-polarised): 1.8 min on 4 vCPUs (Intel Xeon)."]}}